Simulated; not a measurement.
{"formula": "Co3S4", "space_group": "C2/m", "property": "Bader charges", "method": {"name": "r²SCAN, with Bader's analysis of the density", "program": "our DFT code", "known_error": "In our tests on over 100 crystals, our DFT code's and VASP's mean charges of an element differed by 0.01 e in the median, and by about 0.3 e at most, in perchlorates, where our DFT code's match a calculation with all the electrons."}, "notes": ["Sites are numbered by element in the order of the structure's list, and are given only where an element's atoms differ by 0.05 e or more.", "A Bader charge is not an oxidation state: in a salt it's usually smaller, and in an alloy it also counts how the atoms share the space.", "Our own script averages the atoms' charges, and gives any maximum of the density on a bond between two like atoms of a non-metal or metalloid to those atoms.", "Electrons between the atoms, as in an electride, count as an atom's unless the density has a maximum there.", "The remaining notes are on the crystal's structure and ground state.", "Without a U, r²SCAN can turn an insulating sulfide or selenide with moments into a metal, as r²SCAN did GaV₄S₈ in our tests, though most such metals had no gap in HSE06 either."], "caution": "The crystal's structure or ground state is in some doubt; see the notes after the results.", "structure": {"cell": {"a": 9.885, "b": 10.278, "c": 5.888, "beta": 107.09}, "sites": [["Co", "2a", 0, 0, 0], ["Co", "4h", 0, 0.1604, 0.5], ["Co", "4i", 0.3528, 0, 0.5486], ["Co", "8j", 0.1392, 0.3521, 0.0527], ["S", "4i", 0.119, 0, 0.3903], ["S", "4i", 0.4166, 0, 0.2191], ["S", "8j", 0.1276, 0.1582, 0.8863], ["S", "8j", 0.1458, 0.2936, 0.3997]], "relaxed_in": "r²SCAN", "starting_structure": "a guess, made by putting other elements into another crystal's structure, and relaxing or resizing it with learned potentials"}, "values": {"mean_charges_e": {"Co": 0.64, "S": -0.48}, "charges_of_unlike_sites_e": {"Co1": 0.77, "Co2": 0.74, "Co3": 0.6, "Co4": 0.57, "S1": -0.51, "S2": -0.6, "S3": -0.53, "S4": -0.34}, "mean_basin_volumes_Å3": {"Co": 9.9, "S": 16.4}}, "ground_state": {"method": "r²SCAN", "program": "our DFT code", "energy_above_hull_meV_per_atom": 67, "magnetic_order": "antiferromagnetic", "kind_of_order_is_decided_in_this_method": false}, "notes_on_the_results": {"notes": ["The remaining notes are on the crystal's structure and ground state.", "The crystal lies 67 meV per atom above another structure of this formula, a measured one (COD 1011005) in space group Fd-3m.", "The magnetic order is undecided, since the lowest states are too close to rank with confidence. DFT often gives a metal weak moments that the real one lacks, so this one's may not be real."]}, "run_times": {"this_property": ["Our DFT code, r²SCAN single point with Bader charges (21 atoms, 324 k-points, spin-polarised): 5.0 min on 16 vCPUs (Intel Xeon)."]}}